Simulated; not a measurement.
{"formula": "C11H10O3", "space_group": "P2_1", "property": "effective masses", "method": {"name": "r²SCAN+rVV10 without spin–orbit coupling or phonons, as the bare bands' conductivity masses, averaged over each edge's carriers at 300 K", "program": "The DFT code and BoltzTraP2 26.3.1", "known_error": "We have no test on crystals of molecules or on bands as narrow as its electrons', whose masses depend strongly on the functional, and whose real carriers often hop as small polarons."}, "notes": ["A carrier's mass is the harmonic mean over directions.", "The distance to the next band is the least at one k-point, among the states within 0.1 eV of the edge.", "A density-of-states mass gives the effective density of states at 300 K, and can lie under the conductivity mass where a band isn't parabolic.", "Coordinates of k are in the reciprocal axes of the conventional cell.", "The remaining notes are on the crystal's structure and ground state.", "In a crystal of molecules, the gap in r²SCAN+rVV10 was typically 35 to 45% narrower than by G₀W₀ in our tests."], "values": {"electron_mass_mₑ": 6.8, "electron_masses_by_direction_mₑ": {"at 21° from a": 4.5, "along b": 5.9, "at 7° from [101]": 21}, "electron_density_of_states_mass_mₑ": 5.7, "effective_density_of_conduction_states_at_300_K_per_cm3": 3.4e+20, "conduction_bottom_at": "Γ", "distance_to_the_next_conduction_band_eV": 0.21, "hole_mass_mₑ": 1.9, "hole_masses_by_direction_mₑ": {"along b": 1.3, "at 2° from a": 1.5, "at 2° from the normal to the ab plane": 6.4}, "hole_density_of_states_mass_mₑ": 2.1, "effective_density_of_valence_states_at_300_K_per_cm3": 7.6e+19, "valence_top_at": "zone-boundary point k = (0, 0, 0.5)", "distance_to_the_next_valence_band_eV": 0.21}, "structure": {"cell": {"a": 7.107, "b": 6.103, "c": 10.294, "beta": 99.34}, "sites": [["C", "2a", 0.0067, 0.0001, 0.0682], ["C", "2a", 0.0017, 0.5, 0.7923], ["C", "2a", 0.058, 0.5159, 0.5076], ["C", "2a", 0.0956, 0.5032, 0.3801], ["C", "2a", 0.1714, 0.481, 0.75], ["C", "2a", 0.2097, 0.9963, 0.0342], ["C", "2a", 0.2024, 0.4715, 0.615], ["C", "2a", 0.2764, 0.4428, 0.3565], ["C", "2a", 0.3842, 0.4126, 0.5898], ["C", "2a", 0.3901, 0.9841, 0.8632], ["C", "2a", 0.4201, 0.3972, 0.4616], ["H", "2a", -0.0144, 0.5377, 0.297], ["H", "2a", 0.0834, 0.0607, 0.4752], ["H", "2a", 0.1325, 0.0081, 0.2744], ["H", "2a", 0.2981, 0.4667, 0.8247], ["H", "2a", 0.301, 0.4314, 0.2555], ["H", "2a", 0.3592, 0.9915, 0.7563], ["H", "2a", 0.4794, 0.1216, 0.9023], ["H", "2a", 0.4607, 0.8304, 0.8955], ["H", "2a", 0.4389, 0.8506, 0.5556], ["H", "2a", 0.4966, 0.3815, 0.6723], ["O", "2a", 0.1309, 0.4998, 0.0206], ["O", "2a", 0.2066, 0.9955, 0.9054], ["O", "2a", 0.3533, 0.9928, 0.116]], "relaxed_in": "r²SCAN+rVV10", "starting_structure": "a measured one from the Crystallography Open Database"}, "ground_state": {"method": "r²SCAN+rVV10", "program": "dft", "energy_above_hull_meV_per_atom": 234, "magnetic_order": "none"}, "notes_on_the_results": {"notes": ["The remaining notes are on the crystal's structure and ground state.", "Its volume ends 9% smaller and its cell's b ends 7% shorter than in the measured structure from which it began. The calculation leaves out thermal and zero-point expansion."]}, "run_times": {"this_property": ["r²SCAN+rVV10 single point with band energies, 5 runs (48 atoms, 24 k-points): from 19 s (bands at 39 k-points) to 61 s (bands at 320 k-points) on 16 vCPUs (Intel Xeon), summing to 3.7 min.", "BoltzTraP2, band interpolation and Boltzmann transport (48 atoms, 6 bands, 511 irreducible k-points): 4 s on 4 vCPUs (AMD EPYC).", "Together these used 59 vCPU-minutes."]}}